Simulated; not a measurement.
{"step": "N2H4* → 2 NH2*", "covered_by": "NH*, 12 in the cell, or 8.9 a nm²", "face": "Ru(10-15)", "about": "Part of a network of reactions for the thermal atomic layer deposition of Ru on itself. The slab was cut from the crystal at rev-vdW-DF2's lattice (a = 2.711, c = 4.276 Å), and is 7.2 Å thick, with its lowest 50% of atoms held. It has narrow (0001) terraces, between steps of both close-packed sorts. In rev-vdW-DF2's tests of this slab with Cl, CO and an adatom, a finer k-mesh than the energies' moved an energy of adsorption by up to 0.01 eV (0.6%), a wider cell (where the site was the same) by 0.01 eV (0.6%), and more held layers by 0.13 eV (7.0%), where the percentages are of those energies' mean size.", "method": "Plane-wave PAW DFT in our DFT code. rev-vdW-DF2 made the structures and vibrations, from starts that learned potentials proposed, and r²SCAN+rVV10, optB88-vdW and RPBE are single points on those structures. optB88-vdW is close kin to rev-vdW-DF2, so their agreement shows little. RPBE has no dispersion, so it binds large fragments too weakly, to the slab and to each other. A star marks what is adsorbed. Energies are electronic, with no zero-point energy unless they say so. PET-MAD ran with D3 dispersion. The slab is Ru80, with its lowest 40 atoms held, in a cell of 1.35 nm² by 22.5 Å, with a dipole correction. Its k-mesh is 2×2 shifted for structures and 3×3 for energies, which are extrapolated from a Gaussian smearing of 0.2 eV. Each energy had a search for lower electronic states. rev-vdW-DF2's also tested for a magnet, and the other methods have spin only where it found one. In a bond or a structure the slab's atoms are marked (s) and the layer's (l), and z is from the slab's highest atom under the layer alone. Atoms count as bonded within 1.22 times the sum of their covalent radii plus 0.1 Å, and hollows of different stacking aren't told apart. Wavenumbers are with the slab held still, so by the reduced mass the stretch of a bond to one of its atoms is too low, by up to about half where that atom is much the lighter. The layer is held still too, so the stretch of a heavy atom's bond to one of its light atoms can be several times too low. The layer's copies are spectators, and whatever the equation names is added to them. Every structure has that same count, which stay whole on the slab but are arranged anew, and its energy is taken against the layer alone, as its own search arranged it, which needn't be the lowest way. What is added can squeeze the spectators into the rest of a small cell, which can cost more than on a wide face at this coverage. Only a metal atom that is added, bare or in a complex, may bond to spectators, and not if one of its ligands is their like. Any other bond to one counts as another species, and so as another step. Whether such a layer would form, or last at a process's temperature, isn't tested here. Each reactant and product is at its lowest found, in a cell of its own with the whole layer.", "the_layer_alone_in_rev-vdW-DF2": {"copies_by_their_bonds": {"N to 3 Ru": 8, "N to 4 Ru": 2, "N to 2 Ru": 2}}, "search": "The learned potential PET-MAD began 18 scans and 40 guesses with the bonds half made, tried tops in 64 further arrangements of the spectators, and refined the lowest. DFT tried 3 of its lowest paths, and a lower one may exist. Moves between sites, of the spectators too, are taken to be faster than the step.", "known_errors": ["Against 15 barriers of small molecules on Ru, Rh, Ir and NiAl, derived from measurements (three are those of functionals that match molecular beams, one of them RPBE), the mean absolute error was 0.41 eV (46% of the mean size) in rev-vdW-DF2, 0.50 (55%) in r²SCAN+rVV10, 0.35 (39%) in optB88-vdW and 0.16 (18%) in RPBE. On average rev-vdW-DF2 put the 7 from the gas 0.56 eV (77%) too low, the 5 splittings on the surface 0.29 eV (31%) too low and the 3 recombinations 0.28 eV (22%) too high. In rev-vdW-DF2, 29 differences between them of over 0.2 eV (0.87 on average) were 58% off, and 86% had the right sign. So rev-vdW-DF2 missed our pass mark (0.2 eV and 25%, with differences under 50% off and 85% right in sign). RPBE met it. Trends between faces are barely tested. No measured case had a halogen, a precursor or a large ligand, or was on Mo or a silicide.", "That check is of clean faces. Among spectators only two values were checked, water's binding among O on Ru and CO's barrier to burning among O on Rh (with 0.44 of a layer, against the measured 0.5), and the mean absolute error was 0.18 eV (20% of the mean size) in rev-vdW-DF2, 0.33 (37%) in r²SCAN+rVV10, 0.18 (21%) in optB88-vdW and 0.27 (30%) in RPBE. These are too few for a pass.", "A lower arrangement may exist. A fragment that is no step's reactant has seldom had such a start.", "Of 161 random states and tops on covered faces, a search twice as long from another seed found one lower by over 0.1 eV for 29 (18%), by 1.12 eV at most, and only a higher one for 25. It found one for 1 of the 2 that had none.", "In 14 random cases with no spin in the narrower cells, VASP's r²SCAN+rVV10 gave the saddles' heights over their two ends within 0.008 eV of this program's on average (1.0% of their mean size), and 0.04 eV at worst."], "outcome": "The top is a saddle that was converged on DFT's forces, with a negative curvature along its mode. DFT relaxations from its two sides gave the structures before and after it. Those could stop at 0.05 eV/Å, so either may be a shelf and no true minimum.", "top_above_the_reactants_eV": {"covered": {"rev-vdW-DF2": 0.6, "r²SCAN+rVV10": 0.74, "optB88-vdW": 0.6, "RPBE": 0.99, "range": "0.39 eV, 53% of their mean size (0.14 eV without RPBE)"}, "clean": {"rev-vdW-DF2": 0.3, "r²SCAN+rVV10": 0.39, "optB88-vdW": 0.26, "RPBE": 0.27}}, "top_above_the_free_molecule_eV": {"covered": {"rev-vdW-DF2": -0.47, "r²SCAN+rVV10": -0.56, "optB88-vdW": -0.43, "RPBE": 0.98, "range": "1.54 eV, 252% of their mean size (0.13 eV without RPBE)", "signs": "differ, but only by RPBE's"}, "clean": {"rev-vdW-DF2": -1.74, "r²SCAN+rVV10": -1.85, "optB88-vdW": -1.74, "RPBE": -0.92}}, "top_above_the_products_eV": {"covered": {"rev-vdW-DF2": 2.82, "r²SCAN+rVV10": 3.07, "optB88-vdW": 2.73, "RPBE": 3.11, "range": "0.38 eV, 13% of their mean size (0.34 eV without RPBE)"}, "clean": {"rev-vdW-DF2": 2.72, "r²SCAN+rVV10": 2.93, "optB88-vdW": 2.72, "RPBE": 2.76}}, "reaction_energy_eV": {"covered": {"rev-vdW-DF2": -2.22, "r²SCAN+rVV10": -2.33, "optB88-vdW": -2.12, "RPBE": -2.12, "range": "0.21 eV, 10% of their mean size (0.21 eV without RPBE)", "signs": "agree"}, "clean": {"rev-vdW-DF2": -2.42, "r²SCAN+rVV10": -2.54, "optB88-vdW": -2.46, "RPBE": -2.49}}, "rise_of_the_top_from_the_clean_face_eV": {"rev-vdW-DF2": 1.27, "r²SCAN+rVV10": 1.3, "optB88-vdW": 1.3, "RPBE": 1.89, "range": "0.62 eV, 43% of their mean size (0.03 eV without RPBE)", "signs": "agree"}, "rates": {"about": "By transition-state theory, at kT/h over the highest in free energy of the top and the two sides, with no tunnelling, diffusion or count of equivalent paths. Where two fragments meet, a constant is per site, and is to be multiplied by both coverages. The adsorbate's atoms vibrate harmonically on a rigid slab, with imaginary modes and those under 50 cm⁻¹ raised to that, which understates the entropy of what is loosely bound. They leave out the layer's own vibrations and the entropy of its arrangements.", "°C": [200, 300, 400], "forward": {"rev-vdW-DF2_zero_point_change_to_the_top_eV": -0.11, "rev-vdW-DF2_prefactor_over_the_top_at_300_°C_per_s": "3.3e+12", "log10_rate_constant_per_s": {"rev-vdW-DF2": [7.2, 8.2, 8.9], "r²SCAN+rVV10": [5.8, 7.0, 7.9], "optB88-vdW": [7.2, 8.2, 8.9], "RPBE": [3.0, 4.7, 6.0], "range": [4.2, 3.5, 2.9], "range_without_RPBE": [1.4, 1.2, 1.0]}}, "backward": {"rev-vdW-DF2_zero_point_change_to_the_top_eV": -0.04, "rev-vdW-DF2_prefactor_over_the_top_at_300_°C_per_s": "6.7e+12", "log10_rate_constant_per_s": {"rev-vdW-DF2": [-16.9, -11.7, -8.0], "r²SCAN+rVV10": [-19.5, -13.8, -9.8], "optB88-vdW": [-15.9, -10.8, -7.3], "RPBE": [-19.9, -14.2, -10.2], "range": [4.0, 3.4, 2.9], "range_without_RPBE": [3.6, 3.0, 2.5]}}, "from_the_gas": {"about": "Of an ideal gas that is trapped at every collision, and then either leaves or takes this step, on 15 sites a nm². It assumes a free way to where the path begins, which may be a ready hole in the layer, so the real chance may be orders of magnitude lower.", "collisions_per_site_and_s_at_10_Pa": [14000.0, 13000.0, 12000.0], "log10_chance_per_collision_if_the_way_in_is_free": {"rev-vdW-DF2": [0.0, -0.2, -0.5], "r²SCAN+rVV10": [0.0, 0.0, -0.2], "optB88-vdW": [-0.1, -0.4, -0.7], "RPBE": [-14.4, -12.5, -11.2], "range": [14.4, 12.5, 11.0], "range_without_RPBE": [0.1, 0.4, 0.5]}}}, "in_rev-vdW-DF2": {"apart": {"N2H4*": "N to 1 Ru", "NH2*": "N to 2 Ru"}, "along_the_path": {"before": {"eV_against_the_top_on_the_structures_mesh": -0.33, "parting_N1–N4_Å": 1.47, "bonded": "N to 1 Ru (×2)"}, "top": {"eV_against_the_top_on_the_structures_mesh": 0.0, "parting_N1–N4_Å": 1.84, "bonded": "N to 1 Ru (×2)"}, "after": {"eV_against_the_top_on_the_structures_mesh": -0.9, "parting_N1–N4_Å": 2.74, "bonded": "N to 1 Ru (×2)"}}, "at_the_top": {"bonds_to_the_slab_Å": {"N1–Ru(s)": [2.04], "N4–Ru(s)": [2.04]}, "own_bonds_Å": {"N1–H2": 1.03, "N1–H3": 1.03, "N4–H5": 1.03, "N4–H6": 1.03}, "bader_charge_e": -0.13, "bader_charges_e": {"N1": -0.79, "H2": 0.34, "H3": 0.38, "N4": -0.79, "H5": 0.38, "H6": 0.34}, "work_function_eV": {"the_layer_alone": 3.42, "with_it": 2.88}, "wavenumbers_cm-1": "425i 134 154 202 416 427 549 577 785 816 865 869 1404 1429 3265 3271 3392 3392", "to_the_nearest_spectators_Å": ["H3–N(l) 2.54", "H5–N(l) 2.54", "N4–N(l) 3.00"], "structure_Å": "N1 0.00 0.00 1.50; H2 0.31 -0.26 2.44; H3 -0.97 -0.31 1.33; N4 -0.20 1.83 1.50; H5 -1.21 1.92 1.33; H6 0.05 2.15 2.44; Ru(s) 1.20 -0.24 -0.14; Ru(s) 0.92 2.32 -0.14; N(l) -3.37 -0.81 0.67; N(l) -3.66 1.90 0.67; N(l) 1.96 3.78 0.78"}}, "doubts": ["The barrier to getting through the layer from the gas has no estimate here, and may be what limits this step."], "run_times": ["a search for a fragment's layers with the learned potential PET-MAD (128 atoms): 2,091 s on 16 vCPUs (AMD EPYC).", "anneals by molecular dynamics, and relaxations with a learned potential, and not DFT (104 atoms): 143 s on one shared H100.", "relaxations with a learned potential, and not DFT (104 atoms): 1 s on one shared H100.", "rev-vdW-DF2 relaxation of a slab in our DFT code, 5 runs (104 atoms): 105 to 157 s each on 16 vCPUs (AMD EPYC, Intel Xeon).", "rev-vdW-DF2 single point on a slab in our DFT code, with a search for lower electronic states, 3 runs (104 to 110 atoms): 117 to 584 s each on 16 vCPUs (AMD EPYC, Intel Xeon).", "a search for a fragment's poses with the learned potential PET-MAD (86 atoms): 300 s on 16 vCPUs (Intel Xeon).", "a search for a step's saddles with the learned potential PET-MAD, 2 runs (86 to 110 atoms): 1,264 to 1,268 s each on 16 vCPUs (AMD EPYC, Intel Xeon).", "a search for a fragment's poses among spectators with the learned potential PET-MAD (110 atoms): 454 s on 16 vCPUs (Intel Xeon).", "rev-vdW-DF2 search for a saddle and its ends in our DFT code, with the learned potential PET-MAD choosing the steps (110 atoms): 1,120 s on 16 vCPUs (AMD EPYC).", "r²SCAN+rVV10 single point on a slab in our DFT code, with a search for lower electronic states, 2 runs (104 to 110 atoms): 251 to 518 s each on 16 vCPUs (AMD EPYC, Intel Xeon).", "optB88-vdW single point on a slab in our DFT code, with a search for lower electronic states, 2 runs (104 to 110 atoms): 75 to 179 s each on 16 vCPUs (AMD EPYC, Intel Xeon).", "RPBE single point on a slab in our DFT code, with a search for lower electronic states, 2 runs (104 to 110 atoms): 47 to 80 s each on 16 vCPUs (AMD EPYC, Intel Xeon).", "rev-vdW-DF2 force constants of an adsorbate by finite differences in our DFT code (110 atoms): 1,120 s on 16 vCPUs (Intel Xeon)."]}